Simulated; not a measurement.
{"formula": "Ba2V2Te2O11", "space_group": "P2_1/m", "property": "the band gap in the modified Becke–Johnson potential, a semilocal stand-in for a hybrid", "method": {"name": "the mBJ potential, starting from the crystal as relaxed in r²SCAN", "program": "VASP 6.6.1", "run_in": "mBJ", "in_general": "Tran and Blaha's potential (2009) is made for gaps. It is self-consistent on the ground state's structure and magnetic order, without spin–orbit coupling. In our tests against measured gaps, it erred by 0.2 eV without bias for 29 common s–p semiconductors, where r²SCAN was 0.55 too low. mBJ averaged 0.7 too low for wide-gap insulators, 0.4 for empty d shells and 1.3 for copper(I). Open d shells can be far off. VASP gives the potential and its levels, and our own scripts find the band edges.", "caveats": ["The authors of mBJ fitted its two parameters to the measured band gaps of 23 solids, and this crystal may have been among them."]}, "values": {"band_gap_in_mBJ_in_eV": 3.7, "excess_of_the_least_direct_gap_over_the_band_gap_in_mBJ_in_eV": 0}, "structure": {"cell": {"a": 7.525, "b": 7.684, "c": 9.629, "beta": 93.81}, "sites": [["Ba", "2e", 0.1313, 0.25, 0.3556], ["Ba", "2e", 0.8662, 0.25, 0.9275], ["V", "2e", 0.3887, 0.25, 0.0754], ["V", "2e", 0.6854, 0.25, 0.5131], ["Te", "4f", 0.289, 0.0359, 0.7382], ["O", "2e", 0.1959, 0.25, 0.6464], ["O", "2e", 0.3385, 0.25, 0.8896], ["O", "2e", 0.4846, 0.25, 0.4346], ["O", "2e", 0.6145, 0.25, 0.1175], ["O", "2e", 0.6787, 0.25, 0.6832], ["O", "4f", 0.082, 0.5195, 0.8195], ["O", "4f", 0.1949, 0.5676, 0.5507], ["O", "4f", 0.2957, 0.0751, 0.1422]], "relaxed_in": "r²SCAN", "starting_structure": "a measured one from the Crystallography Open Database"}, "notes_on_the_results": {"notes": ["Band gap in mBJ, by VASP, on the structure that r²SCAN gave: 3.70 eV, direct, at the zone-boundary point k = (0.5, 0, 0). Here k is in the reciprocal axes of the conventional cell.", "The potential's strength c, which follows from the cell's mean of |∇ρ|/ρ, is 1.41. Becke and Johnson's own potential has c = 1.", "Band gap in r²SCAN itself, by our DFT code in the ground state: 3.55 eV, indirect, from the zone-boundary point k = (0.5, 0, 0) to the zone-boundary point k = (0.5, 0, −0.5)."]}, "run_times": {"this_calculation": ["VASP, mBJ ground state and band-edge search (34 atoms, 3×3×3 k-mesh): 42 min on 16 vCPUs (AMD EPYC)."]}}